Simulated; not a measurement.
{"material": "amorphous B₃₇Al₃₆Si₂₇ oxynitride with 32% N", "family": "silicate glasses and oxynitrides", "design": {"base": "B", "second": "Al", "second_percent": 36, "third": "Si", "third_percent": 27, "fourth": null, "fourth_percent": 0, "nitrogen": 32}, "nominal_atomic_percent": {"Al": 14.94, "B": 15.36, "N": 18.72, "O": 39.78, "Si": 11.21}, "method": "One cell of this glass, which learned potentials quenched from the melt and DFT then relaxed. One cell's values scatter about the glass's. Springs kept the hot anions from pairing. So fast a quench leaves more disorder than a real glass has, and the composition may really crystallise or unmix. VASP then calculated the cells in r²SCAN+rVV10 at one k-point, without spin. A cell counts as relaxed if no force is over 0.15 eV/Å. A learned potential proposes how the ions follow a strain or a field, and directions in which it slides are pinned. That can leave one cell's modulus a fifth too high. The moduli are Voigt's averages, an upper bound. Neighbours are counted within 1.32 times the cation's usual distance to its three nearest anions, and their means are over the cations. The mean bond length averages each kind of bond's median. The formation energy is from the elements' crystals and molecules, whose runs had their own cutoff and k-meshes, with no correction. The electrons' responses are plain r²SCAN's. The spectrum is of independent electrons on a finer mesh, with the empty bands raised by HSE06's shift. Tauc's line is fitted where α is 30,000 to 200,000 per cm, and no gap is given where it ends well below the cells' lowest transitions. The index is at 633 nm, from ε∞ in a finite field, with that spectrum's dispersion.", "check_against_measurements": {"summary": "Against measurements on dense films and bulk glasses of oxides and oxynitrides, this method's mean error, and its root-mean-square error in a change, were: density 1% low and 5% (45 cases); Young's modulus 18% low and 21% (29 cases); index 1% high and 3% (34 cases); dielectric constant κ 3% low and 37% (76 cases); Tauc gap 13% low and 23% (31 cases, and 1 with no value). Over amorphous materials of all sorts, they were 1% high and 2% for 50 bond lengths, and 1% high and 13% for 53 coordination numbers. No formation energy or thermal conductivity was compared.", "properties": {"density": {"bar": "met", "least_change_taken_as_resolved": "12%"}, "Young's modulus": {"bar": "missed, with an error in a change of 21% (23% among films), against a bar of 11% and 64% for predicting no change", "least_change_taken_as_resolved": "26%"}, "refractive index": {"bar": "missed, with an error in a change of 4.1% among films, against a bar of 3.5% and 19% for predicting no change", "least_change_taken_as_resolved": "7%"}, "dielectric constant κ": {"bar": "missed, with an error in a change of 37% (45% among films), against a bar of 15% and 90% for predicting no change", "least_change_taken_as_resolved": "57%"}, "Tauc gap": {"bar": "missed, with an error in a change of 23%, against a bar of 9% and 39% for predicting no change", "least_change_taken_as_resolved": "26%"}, "mean bond length": {"bar": "missed, with an error in a change of 2.7% among films, against a bar of 2% and 22% for predicting no change", "least_change_taken_as_resolved": "4%"}, "mean coordination number": {"bar": "missed, with an error in a change of 13% (15% among films), against a bar of 10% and 69% for predicting no change", "least_change_taken_as_resolved": "17%"}}}, "caution": "Some of these results are doubtful; see the notes after them.", "atoms_in_the_cell": {"Al": 15, "B": 15, "N": 18, "O": 40, "Si": 11}, "density_g_per_cm3": 2.508, "youngs_modulus_gpa": 101.316, "mean_coordination": 3.707, "mean_bond_length_angstrom": 1.653, "formation_energy_ev_per_atom": -2.246, "static_dielectric_constant": 6.162, "refractive_index": 1.676, "tauc_gap_ev": 5.801, "bulk_modulus_gpa": 73.23, "shear_modulus_gpa": 39.906, "electronic_dielectric_constant": 2.758, "hse06_gap_between_levels_at_gamma_ev": 4.652, "failures": [], "structure_from_the_learned_potential": {"cubic_cell_side_angstrom": 10.546, "positions_angstrom": {"Al": [[4.773, 1.155, 4.231], [10.352, 2.106, 5.75], [6.988, 1.27, 5.835], [6.523, 1.401, 9.891], [2.713, 2.799, 5.794], [0.188, 7.47, 0.48], [9.301, 4.966, 4.485], [4.117, 7.71, 2.553], [8.14, 5.644, 7.315], [1.563, 1.592, 0.994], [8.432, 1.074, 1.708], [6.776, 9.432, 3.695], [5.379, 8.915, 9.314], [0.319, 8.773, 8.04], [6.968, 6.488, 1.385]], "B": [[7.169, 3.507, 1.425], [1.041, 6.046, 8.632], [1.439, 9.424, 2.418], [4.046, 1.762, 1.627], [6.234, 3.826, 8.504], [8.785, 9.086, 5.763], [3.992, 4.693, 7.376], [9.016, 5.182, 1.441], [5.524, 5.887, 6.943], [1.326, 0.954, 8.893], [2.141, 7.717, 4.333], [4.428, 7.123, 0.435], [8.505, 7.503, 3.849], [8.147, 3.044, 7.142], [1.677, 3.781, 7.634]], "N": [[4.484, 7.286, 9.534], [7.555, 3.965, 7.891], [7.696, 4.774, 1.041], [4.205, 5.753, 6.424], [4.885, 1.084, 2.384], [9.666, 8.644, 9.711], [5.355, 8.979, 2.674], [1.422, 6.607, 9.896], [3.146, 1.19, 5.005], [8.601, 2.182, 6.272], [3.297, 6.949, 3.963], [3.089, 3.668, 7.46], [9.776, 8.443, 6.511], [8.204, 8.719, 4.524], [0.249, 0.063, 8.53], [3.274, 7.83, 0.95], [5.683, 10.4, 10.471], [1.924, 9.137, 3.826]], "O": [[0.513, 0.677, 5.112], [6.4, 0.917, 7.533], [1.319, 7.04, 5.213], [9.695, 0.491, 0.693], [5.319, 4.839, 8.07], [5.858, 2.554, 4.97], [1.068, 2.823, 6.774], [9.598, 4.575, 2.611], [7.179, 7.715, 0.146], [8.18, 0.485, 9.182], [0.88, 2.765, 2.049], [7.109, 8.818, 8.462], [2.818, 4.187, 4.732], [7.433, 2.252, 0.727], [3.227, 2.344, 0.895], [8.532, 6.481, 8.729], [1.749, 0.078, 1.843], [6.439, 3.33, 2.557], [0.677, 8.482, 1.782], [0.975, 4.701, 8.333], [7.282, 10.441, 2.229], [10.404, 3.477, 4.546], [9.588, 5.518, 6.272], [2.223, 9.578, 6.402], [9.578, 6.739, 4.306], [8.163, 10.204, 6.416], [4.552, 9.547, 7.892], [5.175, 5.039, 4.051], [1.143, 1.845, 9.883], [9.596, 6.259, 0.932], [2.592, 0.809, 8.322], [7.666, 4.465, 4.667], [2.203, 8.811, 8.8], [9.049, 1.964, 3.018], [7.697, 7.043, 2.87], [6.687, 6.396, 6.66], [5.194, 6.496, 1.419], [0.692, 6.945, 7.625], [5.814, 2.876, 9.298], [6.134, 0.136, 4.787]], "Si": [[6.306, 3.906, 4.072], [2.775, 7.639, 9.881], [10.454, 6.984, 5.99], [5.677, 10.249, 1.615], [9.685, 10.399, 9.78], [3.019, 9.891, 7.787], [3.749, 5.503, 4.737], [8.181, 7.824, 9.461], [7.465, 10.314, 7.866], [10.212, 3.061, 2.959], [1.959, 10.46, 4.996]]}}, "structure_relaxed_by_dft": {"cubic_cell_side_angstrom": 10.539, "positions_angstrom": {"Al": [[4.767, 1.139, 4.231], [10.345, 2.107, 5.758], [6.979, 1.28, 5.844], [6.49, 1.39, 9.852], [2.718, 2.782, 5.826], [0.185, 7.471, 0.481], [9.295, 4.967, 4.479], [4.133, 7.674, 2.543], [8.123, 5.646, 7.287], [1.571, 1.607, 0.995], [8.425, 1.069, 1.696], [6.776, 9.424, 3.688], [5.376, 8.9, 9.281], [0.348, 8.785, 8.017], [6.971, 6.476, 1.382]], "B": [[7.154, 3.502, 1.406], [1.021, 6.039, 8.637], [1.456, 9.43, 2.41], [4.054, 1.775, 1.632], [6.226, 3.842, 8.516], [8.788, 9.086, 5.748], [3.98, 4.71, 7.39], [9.003, 5.173, 1.417], [5.501, 5.912, 6.948], [1.344, 0.96, 8.885], [2.138, 7.711, 4.325], [4.443, 7.101, 0.425], [8.513, 7.501, 3.833], [8.15, 3.037, 7.174], [1.676, 3.77, 7.653]], "N": [[4.487, 7.279, 9.512], [7.54, 3.973, 7.895], [7.697, 4.758, 1.003], [4.18, 5.769, 6.435], [4.89, 1.081, 2.381], [9.666, 8.639, 9.715], [5.344, 8.968, 2.675], [1.421, 6.6, 9.897], [3.147, 1.169, 5.031], [8.595, 2.187, 6.281], [3.282, 6.929, 3.945], [3.085, 3.677, 7.493], [9.776, 8.445, 6.501], [8.219, 8.725, 4.502], [0.262, 0.073, 8.534], [3.286, 7.818, 0.947], [5.649, 10.376, 10.449], [1.918, 9.133, 3.822]], "O": [[0.501, 0.681, 5.094], [6.405, 0.925, 7.567], [1.33, 7.028, 5.218], [9.711, 0.503, 0.699], [5.312, 4.86, 8.08], [5.845, 2.562, 4.969], [1.069, 2.798, 6.792], [9.574, 4.568, 2.604], [7.166, 7.694, 0.134], [8.184, 0.467, 9.19], [0.866, 2.76, 2.051], [7.113, 8.806, 8.454], [2.815, 4.167, 4.758], [7.408, 2.234, 0.721], [3.227, 2.376, 0.92], [8.53, 6.482, 8.7], [1.783, 0.097, 1.842], [6.421, 3.362, 2.547], [0.694, 8.501, 1.75], [0.95, 4.698, 8.327], [7.278, 10.417, 2.204], [10.392, 3.476, 4.548], [9.585, 5.514, 6.267], [2.169, 9.56, 6.414], [9.586, 6.733, 4.298], [8.163, 10.204, 6.409], [4.561, 9.51, 7.837], [5.163, 5.048, 4.068], [1.174, 1.863, 9.87], [9.589, 6.262, 0.928], [2.62, 0.796, 8.32], [7.657, 4.475, 4.67], [2.211, 8.803, 8.798], [9.016, 1.967, 3.02], [7.69, 7.033, 2.866], [6.668, 6.407, 6.647], [5.195, 6.462, 1.417], [0.69, 6.949, 7.628], [5.798, 2.891, 9.311], [6.142, 0.14, 4.787]], "Si": [[6.296, 3.914, 4.071], [2.778, 7.628, 9.875], [10.456, 6.98, 5.993], [5.663, 10.231, 1.607], [9.695, 10.393, 9.784], [3.026, 9.873, 7.765], [3.73, 5.499, 4.747], [8.186, 7.816, 9.456], [7.48, 10.302, 7.864], [10.188, 3.058, 2.96], [1.944, 10.449, 4.993]]}}, "notes_on_the_results": {"known_limit": "Over the 6 cells of amorphous B₃₇Al₃₆Si₂₇ oxynitride with 32% N, 15 of the 92 B atoms have only two neighbours. The learned potential's fast quench often leaves such atoms, so boron's coordination here, and the properties that depend on it, needn't be a real glass's."}, "run_times": ["melt and quench on the learned potential PET-MAD-S 1.6 (with VASP's single points, to correct its pressure), 6 runs (99 to 101 atoms): 6,448 to 6,896 s each on 4 vCPUs (AMD EPYC).", "r²SCAN+rVV10 relaxation in VASP, 6 runs (99 to 101 atoms): 236 to 427 s each on 16 vCPUs (AMD EPYC).", "r²SCAN response to a field in VASP, 4 runs (99 to 101 atoms): 611 to 1,380 s each on 16 vCPUs (AMD EPYC).", "r²SCAN+rVV10 force constants in VASP, 4 runs (99 to 101 atoms): 373 to 748 s each on 16 vCPUs (AMD EPYC, Intel Xeon).", "r²SCAN+rVV10 elastic constants in VASP, 6 runs (99 to 101 atoms): 527 to 898 s each on 16 vCPUs (AMD EPYC, Intel Xeon).", "HSE06 levels in VASP, 4 runs (99 to 101 atoms): 82 to 128 s each on 16 vCPUs (AMD EPYC, Intel Xeon).", "r²SCAN optical spectrum in VASP, 4 runs (99 to 101 atoms): 335 to 676 s each on 16 vCPUs (AMD EPYC, Intel Xeon)."]}